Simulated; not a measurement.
{"formula": "CdZn2(BO3)2", "space_group": "P1", "property": "refractive index and optical absorption", "method": {"name": "r²SCAN by independent particles, moved to HSE06's gap, without excitons, local fields, phonons or spin–orbit coupling", "program": "dft", "known_error": "In our tests on 54 crystals with direct gaps over 1.2 eV, it missed the refractive index measured below the gap by 3% on average, while Abbe numbers were about a quarter too high, and absorption near the edge was often only half the measured."}, "notes": ["Local fields, which are strong in a molecule or a molecular ion, would lower the index most along its bonds, and can halve the birefringence.", "The remaining notes are on the crystal's structure and ground state.", "The gap in r²SCAN is typically 20 to 30% too narrow, by our tests."], "caution": "The crystal's structure or ground state is in some doubt; see the notes after the results.", "values": {"refractive_index_at_long_wavelengths": 1.75, "electronic_permittivity": 3.07, "refractive_index_at_589_nm": 1.77, "refractive_index_at_589_nm_by_polarisation": {"at 47° from b": 1.71, "at 42° from c": 1.8, "at 40° from a": 1.81}, "birefringence_at_long_wavelengths": 0.095, "birefringence_at_589_nm": 0.101, "abbe_number": 50, "onset_of_direct_absorption_at_1_per_μm_eV": 4.85, "onset_above_band_gap_eV": 0.77, "onset_of_direct_absorption_at_10_per_μm_eV": 6.12, "direct_absorption_at_589_nm_per_μm": 0, "efficiency_of_an_ideal_solar_cell_0.5_μm_thick_by_direct_absorption_percent": 0.0}, "structure": {"cell": {"a": 6.121, "b": 6.2, "c": 6.626, "alpha": 80.09, "beta": 81.93, "gamma": 84.8}, "sites": [["Cd", "1a", 0, 0, 0], ["Cd", "1a", 0.2965, 0.3002, 0.2889], ["Zn", "1a", 0.1722, 0.4855, 0.7982], ["Zn", "1a", 0.4791, 0.7947, 0.2081], ["Zn", "1a", 0.6784, 0.5868, 0.7007], ["Zn", "1a", 0.835, 0.094, 0.5127], ["B", "1a", 0.0334, 0.6751, 0.4], ["B", "1a", 0.299, 0.9043, 0.6152], ["B", "1a", 0.5348, 0.1624, 0.8749], ["B", "1a", 0.793, 0.4227, 0.1317], ["O", "1a", 0.0993, 0.0115, 0.6711], ["O", "1a", 0.1122, 0.4877, 0.5173], ["O", "1a", 0.1522, 0.7451, 0.2109], ["O", "1a", 0.326, 0.239, 0.9546], ["O", "1a", 0.3772, 0.7237, 0.7473], ["O", "1a", 0.4189, 0.9751, 0.4283], ["O", "1a", 0.5963, 0.4953, 0.2298], ["O", "1a", 0.6395, 0.9865, 0.985], ["O", "1a", 0.6355, 0.2682, 0.6891], ["O", "1a", 0.8371, 0.7804, 0.4712], ["O", "1a", 0.8674, 0.5161, 0.9315], ["O", "1a", 0.9185, 0.2475, 0.2294]], "relaxed_in": "r²SCAN", "starting_structure": "a calculated one from the Materials Project"}, "ground_state": {"method": "r²SCAN", "program": "dft", "energy_above_hull_meV_per_atom": 32, "magnetic_order": "none"}, "notes_on_the_results": {"notes": ["Every transition is moved up by 1.26 eV, which makes the least direct gap 4.08 eV, as in HSE06. That is also its band gap.", "The transition across r²SCAN's least direct gap, at Γ, is weak: its Kane energy 2|p|²/m is 0.01 eV, as a mean over polarisations. The first transition at that point whose mean Kane energy is 1 eV or more lies 1.07 eV higher.", "Direct absorption that is under 1 per μm, but can still matter in a thick piece, begins at the least direct gap of 4.08 eV.", "Some polarisation reaches 1 per μm at 4.74 eV, and at 5.40 eV all of them do, a spread of 0.66 eV. The first polarisation lies at 50° from b and the last at 44° from b, 89° apart.", "Up to 11 eV, the mean ε₂, smoothed by 0.1 eV, has a peak of 3.0 at 9.9 eV.", "The onsets share the error of HSE06's gap. In our tests on crystals other than halides to which it gave 4 to 6 eV, HSE06 missed 14 measured band gaps by 0.4 eV on average, nearly always too narrow, and 28 edges of absorption by as much, either way.", "The remaining notes are on the crystal's structure and ground state.", "The crystal's relaxation moved far from the starting structure."]}, "run_times": {"this_property": ["HSE06 single point with band energies (22 atoms, 48 k-points, bands at 4 k-points): 30 s on 16 vCPUs (AMD EPYC).", "r²SCAN single point with independent-particle optics (22 atoms, 80 k-points, 144 bands, k·p interpolation between the k-points): 52 s on 16 vCPUs (Intel Xeon).", "r²SCAN single point with independent-particle optics (22 atoms, 80 k-points, 1 k-point for the optics, 33 empty bands): 17 s on 16 vCPUs (AMD EPYC).", "Together these used 26 vCPU-minutes."]}}